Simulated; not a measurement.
{"formula": "KCu(SO4)2", "space_group": "P-1", "property": "band gap", "method": {"name": "HSE06, without phonons or spin–orbit coupling, but for the values that name the coupling", "program": "dft", "known_error": "In our one test on a compound with trivalent Cu, Ag or Au, the mixed-valent AgO, HSE06's gap was a few tenths of an eV narrower than the measured one, though it often overstates other metals' gaps between d levels."}, "notes": ["If this gap lies between the filled and the empty d levels of Cu, HSE06 may overstate it, since in pyrite it sets such levels over 1 eV farther apart than GW does (Zhang and Jiang, 2021, Front. Chem. 9, 747972).", "HSE06's band edges were sought on its k-mesh, at points where the ground state's bands lie at or near their edges, and where its own levels pointed to a narrower gap. So a place that symmetry doesn't fix is usually taken from those bands, and is only rough.", "Coordinates of k are in the reciprocal axes of the conventional cell."], "structure": {"cell": {"a": 4.354, "b": 4.973, "c": 8.186, "alpha": 78.26, "beta": 85.47, "gamma": 68.83}, "sites": [["K", "1a", 0, 0, 0], ["Cu", "1b", 0, 0, 0.5], ["S", "2i", 0.3992, 0.3545, 0.2877], ["O", "2i", 0.2019, 0.272, 0.436], ["O", "2i", 0.2492, 0.866, 0.6933], ["O", "2i", 0.2921, 0.3297, 0.13], ["O", "2i", 0.3863, 0.6465, 0.2973]], "relaxed_in": "r²SCAN", "starting_structure": "a calculated one from the Alexandria database"}, "values": {"band_gap_eV": 2.12, "gap_type": "indirect, but nearly direct", "valence_top_at": "near k = (0.17, 0.37, 0.5)", "conduction_bottom_at": "Γ", "least_direct_gap_eV": 2.15, "least_direct_gap_at": "near k = (0, 0.4, 0.33)", "band_gap_with_spin_orbit_eV": 2.12}, "ground_state": {"method": "r²SCAN", "program": "dft", "energy_above_hull_meV_per_atom": 35, "band_gap_eV": 1.04, "magnetic_order": "none"}, "notes_on_the_results": {"notes": ["Spin–orbit coupling doesn't change the gap in r²SCAN on this structure, and so is taken not to change HSE06's.", "In hindsight, the test on AgO probably shows no error of HSE06's."]}, "run_times": {"this_property": ["HSE06 single point with band energies (12 atoms, 90 k-points, bands at 8 k-points): 14 s on 16 vCPUs (AMD EPYC).", "r²SCAN+SOC single point with band energies (12 atoms, 72 k-points, with a search for the band edges over many further k-points): 17 s on 16 vCPUs (Intel Xeon).", "Together these used 8.3 vCPU-minutes.", "Of these, the runs added for a study of the band edges with spin–orbit coupling (methods run: r²SCAN+SOC) used 4.5 vCPU-minutes.", "A calculation may also rest on runs that weren't added for it."]}}